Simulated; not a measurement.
{"title": "Selective deposition: Ru(EtCp)₂ [bis(ethylcyclopentadienyl)ruthenium] on a layer of the inhibitor pyridine on a disordered RuO₂ layer on Ru(0001), with 3.8 OH per nm² (a model of ruthenium's native oxide)", "layer": {"each_molecule_binds_by": "pyridine → pyridine*", "molecules_in_the_full_cell": 3, "molecules_per_nm2": 1.9, "note": "The layer is taken as given here, whether or not it would form and last at a process's temperature."}, "notation": "A star marks what is bound to the surface, and an inhibitor's group is written as its formula in square brackets.", "series": [{"series": "Selective deposition: Ru(EtCp)₂ [bis(ethylcyclopentadienyl)ruthenium] on a layer of pyridine on each surface", "what_changes": "the surface"}, {"series": "Selective deposition: each precursor on a layer of pyridine on a disordered RuO₂ layer on Ru(0001), with 3.8 OH per nm² (a model of ruthenium's native oxide)", "what_changes": "the precursor"}, {"series": "Selective deposition: Ru(EtCp)₂ [bis(ethylcyclopentadienyl)ruthenium] on a layer of each inhibitor on a disordered RuO₂ layer on Ru(0001), with 3.8 OH per nm² (a model of ruthenium's native oxide)", "what_changes": "the inhibitor"}], "method": {"slab": "The slab has 3 atomic layers of the metal, of which the lowest is held at the bulk's places, under 16 formula units of RuO₂ that a learned potential cooled from 1400 K. r²SCAN+rVV10 chose the places of three split water molecules, and then relaxed shaken forms and the potential's annealed ones, until 60 further shakes gained under 0.02 eV. Learned potentials proposed the layer's packing. For this record DFT relaxed all but the 25 held atoms of the slab's 165 (Ru₉₁C₁₅H₂₁N₃O₃₅), in a periodic cell of 13.49 by 13.49 Å at 120° (1.57 nm²) that is 30 Å high. Those atoms and that height are the full layer's.", "dft": "Plane-wave PAW DFT, with a cutoff of 540 eV (around which the plane waves fade out), the single k-point (0.25, 0.25), Gaussian smearing of 0.2 eV and a dipole correction. Each gas is one molecule in a box, at the same cutoff. Structures were converged on r²SCAN+rVV10's own forces, to 0.05 eV/Å, or at worst 0.1, unless a doubt says otherwise, by our optimiser, in which a learned potential only chooses the next point. Each energy is then a single point with a search for lower electronic states, magnetic ones included. The values in optB88-vdW and rev-vdW-DF2 are such single points on r²SCAN+rVV10's structures, and not those methods' own minima or saddles.", "search": "The structures were proposed by the potential PET-MAD (PET-MAD-S 1.6, learned from r²SCAN without spin), with D3(BJ) added. For binding, the whole precursor was dropped on the layer from up to 28 starts, and the lowest were briefly annealed with the layer. A reaction's own start counts as bound too, unless the potential's way in to it has a hump that would hinder it. A lower start behind such a hump is noted, or listed as a reaction if it binds by over 1.8 eV. Each search's energies count from the lowest, in DFT, of a few forms of the layer alone, among them any lower one that it had itself made. These reactions were searched, unless a note says otherwise: up to three sorts with the face itself, at the roomiest places that the layer leaves, and the likeliest of a few sorts of attack on the inhibitor. For each, the precursor was lowered into the layer from up to 28 starts, held with its bonds half made, and annealed. The lowest structures were climbed to saddles, or scanned along those bonds. Where the top was low, the precursor was also drawn back out by stages, to look for a higher point on its way in. DFT then converged the best path's top and its products, but didn't follow the path between them. A saddle has a negative curvature in DFT along the reacting bonds, and may have soft unstable motions besides. Where none was reached, the top is a structure that springs held, without the springs' energy, which can lie above or below the true saddle. Where the way in has a top too, the values are for the one whose free energy at 500 K is estimated to be higher, and each rate takes whichever is higher by its own method and temperature. A second learned potential also annealed some of the best structures, and its structure is used where DFT found that clearly lower. Where that had lowered a saddle much, its products were also relaxed from there, and are given if they're clearly lower. A lower pose or path, or another reaction altogether, may exist.", "states": "All of these are r²SCAN+rVV10's, unless a key names another method. An atom's number is its place in the cell, and a bonded neighbour is any atom within about 1.3 times the sum of the covalent radii, which at a saddle can be a mere contact. Energies count from the surface before the step, with any arriving gas far away. Atoms' moments are Hirshfeld's. The dipole is the whole cell's, and is positive where its positive end is on top. The room above a site is the mean distance to the inhibitors' nearest heavy atom from points 1.5, 3 and 4.5 Å above it, each counted up to 6 Å. Positions are those of the precursor and the atoms that hold it, with the vacuum along +z.", "rates": "Rates are by transition-state theory, from each named method's energies on r²SCAN+rVV10's structures, with a value for each temperature. The spread is the range of the methods' logarithms. rev-vdW-DF2 and optB88-vdW are close kin, so their agreement shows little. Gases are ideal, with their translation, rigid rotation, symmetry number and spin. Estimated vibrations come from a rule of ours, which turns a gas's rigid motions into soft vibrations and is fitted to calculated ones, so their prefactors are only typical ones. On 919 calculated states, most of them outside that fit, it misses the free energy's thermal part by 12% on average (about 13-fold in a rate at 280 °C), and by far more with bulky ligands, so it's shifted to match a like calculated state where there is one. For a bulky precursor that is bonded or reacting on an insulator's layer, that shift instead comes from fits of ours to how tightly its structure is held, made on about 4,000 calculated states. With each face left out in turn, they miss those states' thermal part by 5% on average (about threefold in a rate at 250 °C). They're less sure in the most crowded states, and at a top that is no saddle. On a conductor's layer the same fits are used, and are less sure, since they were made on insulators. They're corrected there by half of their mean miss on the clean face, for that precursor or else for others. Every site is taken to cover 0.2 nm², to match the calculated one, to ignore its neighbours and to trap each molecule that strikes it while it's empty. Desorption follows from that by detailed balance. “At once” marks a constant over kT/h, about 10¹³ s⁻¹, where this theory fails and no spread is given. A reaction's rate is how fast an unreacted site is converted for good, if that were its only reaction. A product can fall back until its by-product leaves, or until a further step uses it up, which is assumed to take a second. Only the time that a site spends unreacted is counted, so a rate can exceed that step's. The rate includes the wait for a molecule, so it can't exceed the collisions, and methods that all reach that limit may still differ on the barrier. Tunnelling, other conformers and a weakly bound molecule's free gliding are left out, so the spread isn't the whole error. These are single steps on an ideal face, and not rates of growth."}, "known_errors": ["A second check judged r²SCAN+rVV10's mean errors by pass marks that we fixed beforehand. Its measurements are mostly of small molecules, and its desorptions mostly of weakly bound ones, near 200 K. The 55 free-energy barriers to desorption from metals were 22% off, mostly too high, which passes, but is no better than guessing one value for all (rev-vdW-DF2 was 30% off, mostly too low, and misses). Without Au and Ag r²SCAN+rVV10's error is 32%, which would miss. The 31 on bare oxides and graphite were 18% off, which passes (rev-vdW-DF2 was 29% off, and misses). The 20 prefactors of desorption were 1.5 decades off, mostly too high, which only just passes, but is no better than guessing one value for all. The 16 free-energy barriers to a first reaction on metals were 26% off, mostly too low, which misses (rev-vdW-DF2 was 26% off, mostly too low, and misses). The 14 free-energy barriers to a layer's decomposition on metals were 51% off, mostly too high, which misses, and is no better than guessing one value for all (rev-vdW-DF2 was 50% off, and misses). The worst was four times too high, in a perfect layer that left its fragments no free site, and 3 more layers gave no value. The 10 chances that a precursor reacts at a collision were 4.2 decades off, too high in 8, which misses, and is no better than guessing one value for all (rev-vdW-DF2 was 4.0 decades off, too high in 8, and misses). About half of those references are our estimates from the dose that saturates a face, whereas the calculation is for its best site. The 12 chances that H₂ or CH₄ reacts at a collision with a metal were 1.6 decades off, too high in 12, which passes (rev-vdW-DF2 was 1.0 decades off, too high in 10, and passes). The 43 full layers' densities were 27% off, which misses. On metals the outcome was right for 42 of 43 molecules that react on heating, and 18 of 27 that leave whole, which misses. Another 5 of its slowest cases hadn't ended. No rate was checked for a precursor of Mo, Ru or Hf, on a native oxide, or for any precursor on a layer.", "The layer is one packing in a small periodic cell, on an ideal slab, and a missing molecule repeats in every cell. A real layer has a range of gaps, and boundaries and dirt, and can spread aside to make room. A co-reactant can also change it, as by hydrolysing a silane's remaining ligands. So these numbers don't say whether a real film grows. No barrier in a layer has been checked against a measurement.", "Forty cases on layers were searched again, from another seed and with twice the effort. In r²SCAN+rVV10, 76 bound states moved by 0.06 eV on average (5% of the binding), and three were lower by 0.2 to 0.9 eV. 126 reactions' tops moved by 0.15 eV (13% of their mean distance from the gas's level): 12 were lower by 0.2 to 1.3 eV, and 14 higher by 0.2 to 1.0. Both searches share their potentials and their rules for sites, and can miss the same path.", "Outside the rates, energies are electronic ones, extrapolated to no smearing, with no zero-point, thermal or entropy terms and no spin–orbit coupling. They hold for this slab and coverage, and the slab's size wasn't varied for this case.", "These are calculated steps on ideal slabs, and no forecast of whether or where a film grows, even where the methods agree. A rule that we built on such steps called 22 of 50 published cases of selective deposition rightly (44%), where always saying “no selectivity” gets 25."], "on_the_full_layer": {"the_layer_alone": {"room_above_the_roomiest_site_Å": 5.1, "moments_muB": {"cell": -4.88}, "work_function_eV": 3.29, "cell's_moment_by_method_muB": {"r²SCAN+rVV10": 4.9, "rev-vdW-DF2": 0.7, "optB88-vdW": 0.7}, "dipole_e_Å": 1.72}, "binding": {"value": {"quantity": "adsorption energy of the whole precursor, which is negative where it binds", "eV": {"r²SCAN+rVV10": -1.17, "optB88-vdW": -1.39, "rev-vdW-DF2": -0.95}, "agreement": "The slab's 3 methods with dispersion agree on the sign, and span 0.44 eV, or 38% of r²SCAN+rVV10's value."}, "held_by": "no bond or hydrogen bond, going by distances", "shortest_distances_Å": {"its H to the face's Ru": 2.9}, "height_of_its_Ru_above_the_undisturbed_layer's_highest_heavy_atom_Å": -1.2, "bader_charge_of_the_bound_molecule_e": 0.02, "notes": ["In optB88-vdW the atoms' moments differ much from r²SCAN+rVV10's in the bound precursor and the layer alone.", "In rev-vdW-DF2 the atoms' moments differ much from r²SCAN+rVV10's in the bound precursor and the layer alone."], "notes_on_the_results": {"doubts": ["The search met a form of the layer that lies 0.18 eV below the one that it was given, and its energies count from that."]}}, "reactions": [{"sort": "exchange of its EtCp with the face's O–H", "equation": "O–H* + Ru(EtCp)₂ → O–Ru(EtCp)* + EtCpH", "outcome": "DFT converged a saddle. On the way in between the inhibitors, the potential found no hump that lay above both its own top of the reaction and a level 1.1 eV under the gas.", "doubts": ["Some of these results are doubtful; see the notes after them."], "values": [{"quantity": "energy of the saddle, from the layer and the gas apart", "eV": {"r²SCAN+rVV10": 0.64, "optB88-vdW": 0.42, "rev-vdW-DF2": 0.9}, "agreement": "The slab's 3 methods with dispersion agree on the sign, and span 0.48 eV, or 75% of r²SCAN+rVV10's value."}, {"quantity": "barrier, from the bound precursor to the saddle", "eV": {"r²SCAN+rVV10": 1.81, "optB88-vdW": 1.81, "rev-vdW-DF2": 1.84}, "agreement": "The slab's 3 methods with dispersion span 0.03 eV, or 2% of r²SCAN+rVV10's value."}, {"quantity": "that top less the same reaction's on the clean face, each from its own reactants apart, in its own cell and at its own best site, which needn't be the same one", "eV": {"r²SCAN+rVV10": 0.36, "optB88-vdW": 0.32, "rev-vdW-DF2": 0.44}, "agreement": "The slab's 3 methods with dispersion agree on the sign, and span 0.12 eV, or 33% of r²SCAN+rVV10's value."}, {"quantity": "reaction energy with all the products on the surface, from the layer and the gas apart", "eV": {"r²SCAN+rVV10": -0.1, "optB88-vdW": -0.3, "rev-vdW-DF2": 0.24}, "agreement": "The slab's 3 methods with dispersion disagree on the sign, and span 0.54 eV, about a value near zero."}, {"quantity": "reaction energy with its last product in the gas, from the layer and the gas apart", "eV": {"r²SCAN+rVV10": 0.18, "optB88-vdW": -0.09, "rev-vdW-DF2": 0.25}, "agreement": "The slab's 3 methods with dispersion disagree on the sign, and span 0.34 eV, or 189% of r²SCAN+rVV10's value."}], "notes": ["In optB88-vdW the atoms' moments differ much from r²SCAN+rVV10's in the reaction's top, the products on the surface, the surface without what leaves and the layer alone.", "In rev-vdW-DF2 the atoms' moments differ much from r²SCAN+rVV10's in the reaction's top, the products on the surface, the surface without what leaves and the layer alone."], "states": [{"state": "the reaction's top", "energy_eV": 0.64, "lengths_Å": {"H132–C188": 1.34, "Ru166–O90": 2.14, "O90–H132": 1.3, "Ru166–C183": 2.36, "Ru166–C184": 3.15, "Ru166–C187": 3.61, "Ru166–C188": 3.24, "Ru166–C189": 2.51}, "height_of_its_Ru_above_the_undisturbed_layer's_highest_heavy_atom_Å": -2.9, "bonded_neighbours_Å": {"O90": "Ru106 2.06, Ru112 2.08, Ru166 2.14", "H132": "C188 1.34", "Ru166": "C167 2.13, C173 2.14, C172 2.14, C171 2.15, C168 2.17, C183 2.36, C189 2.51, O90 2.14, O124 2.20", "C188": "H197 1.09, H132 1.34, C189 1.44, C187 1.46"}, "bader_charges_e": {"O90": -1.02, "H132": 0.4, "Ru166": 0.96, "C188": -0.16}, "moments_muB": {"cell": -5.48, "O90": 0.0, "H132": 0.0, "Ru166": -0.1, "C188": 0.0}, "work_function_eV": 3.28, "dipole_e_Å": 1.72}, {"state": "the products on the surface", "energy_eV": -0.1, "lengths_Å": {"H132–C188": 1.1, "Ru166–O90": 2.07, "O90–H132": 2.46, "Ru166–C183": 2.21, "Ru166–C184": 3.12, "Ru166–C187": 3.58, "Ru166–C188": 3.22, "Ru166–C189": 2.21}, "height_of_its_Ru_above_the_undisturbed_layer's_highest_heavy_atom_Å": -2.8, "bonded_neighbours_Å": {"O90": "Ru106 1.97, Ru112 2.04, Ru166 2.07", "H132": "C188 1.10", "Ru166": "O90 2.07, O124 2.22, C171 2.14, C172 2.15, C168 2.21, C189 2.21, C183 2.21, C173 2.22, C167 2.23", "C188": "H132 1.10, H197 1.10, C187 1.50, C189 1.51"}, "bader_charges_e": {"O90": -0.96, "H132": 0.07, "Ru166": 1.02, "C188": 0.03}, "moments_muB": {"cell": -4.81, "O90": 0.19, "H132": 0.0, "Ru166": 0.06, "C188": 0.0}, "work_function_eV": 3.08, "dipole_e_Å": 1.9}, {"state": "the surface without what leaves", "energy_eV": 0.18, "lengths_Å": {"Ru166–O90": 2.15}, "height_of_its_Ru_above_the_undisturbed_layer's_highest_heavy_atom_Å": -3.7, "bonded_neighbours_Å": {"O90": "Ru106 2.02, Ru112 2.06, Ru166 2.15", "Ru166": "O107 2.05, O124 2.07, O90 2.15, C168 2.16, C171 2.17, C167 2.19, C173 2.22, C172 2.23"}, "bader_charges_e": {"O90": -0.97, "Ru166": 1.11}, "moments_muB": {"cell": -4.25, "O90": 0.02, "Ru166": 0.01}, "work_function_eV": 3.09, "dipole_e_Å": 1.9}], "notes_on_the_results": {"doubts": ["Its saddle wasn't followed down to the reactants and the products.", "The search met a form of the layer that lies 0.18 eV below the one that it was given, and its energies count from that."]}}, {"sort": "scission of one of its C–H bonds", "equation": "Ru(EtCp)₂ → C₁₄H₁₇Ru* + H*, by C–H scission, and then H₂O leaves to the gas"}], "not_searched": ["No attack on the inhibitor was searched, since none of the usual sorts suits it and this precursor.", "The clean face's reaction Ru(EtCp)₂ → Ru(EtCp)* + EtCp* wasn't searched here."], "rates": {"celsius": [150, 250, 350], "gas_pressure_Pa": 10, "log10_collisions_with_a_site_per_second": [4.2, 4.1, 4.1], "the_whole_molecule": {"vibrations": "estimated", "entropy_of_adsorption_J_per_mol_K_at_250_C_and_1_bar": -198, "desorption": {"log10_prefactor_per_second_at_250_C": 18.2, "arrhenius_activation_energy_eV_at_250_C": {"r²SCAN+rVV10": 1.05, "rev-vdW-DF2": 0.84, "optB88-vdW": 1.28}, "log10_rate_constant_per_second": {"r²SCAN+rVV10": [5.7, 8.1, 9.7], "rev-vdW-DF2": [8.3, 10.2, 11.5], "optB88-vdW": [3.0, 5.9, 7.9], "spread": [5.3, 4.3, 3.6]}}, "log10_share_of_sites_taken_if_it_did_not_react": {"r²SCAN+rVV10": [-1.5, -4.0, -5.6], "rev-vdW-DF2": [-4.1, -6.1, -7.4], "optB88-vdW": [0.0, -1.8, -3.8], "spread": [4.1, 4.3, 3.6]}}, "reactions": [{"equation": "O–H* + Ru(EtCp)₂ → O–Ru(EtCp)* + EtCpH", "vibrations": "estimated", "over_its_transition_state_from_the_bound_molecule": {"log10_prefactor_per_second_at_250_C": 11.3, "log10_rate_constant_per_second": {"r²SCAN+rVV10": [-8.8, -5.0, -2.3], "rev-vdW-DF2": [-9.2, -5.3, -2.6], "optB88-vdW": [-8.8, -4.9, -2.3], "spread": [0.4, 0.4, 0.3]}}, "log10_rate_per_site_per_second_if_it_were_the_only_reaction": {"r²SCAN+rVV10": [-10.3, -8.9, -7.9], "rev-vdW-DF2": [-13.3, -11.4, -10.0], "optB88-vdW": [-8.8, -6.7, -6.1], "spread": [4.5, 4.7, 3.9]}}, {"equation": "Ru(EtCp)₂ → C₁₄H₁₇Ru* + H*, by C–H scission, and then H₂O leaves to the gas"}]}}, "notes_on_the_results": {"doubts": ["This is one patch of 1.6 nm², whose sites differ from each other and from other patches', and it has many forms of much the same energy. Its thickness and oxygen content were set, and not calculated. In r²SCAN+rVV10 some of its Ru have weak moments, which weren't checked against a measurement."]}, "run_times": ["annealing of the layer with the learned potential PET-MAD and D3(BJ), 2 runs (154 to 165 atoms): 331 to 670 s each on 16 vCPUs (Intel Xeon).", "search for the precursor's poses on the layer with the learned potential PET-MAD and D3(BJ), 2 runs (187 to 198 atoms): 908 to 980 s each on 16 vCPUs (AMD EPYC, Intel Xeon).", "search for the precursor's reaction in the layer with the learned potential PET-MAD and D3(BJ), 3 runs (187 to 198 atoms): 3,031 to 3,778 s each on 16 vCPUs (AMD EPYC, Intel Xeon).", "r²SCAN+rVV10 relaxation of a molecule in the DFT code, with the learned potential PET-MAD choosing the steps, 2 runs (33 atoms): 48 to 336 s each on 16 vCPUs (AMD EPYC).", "r²SCAN+rVV10 single point of a molecule in the DFT code, with a search for lower electronic states (33 atoms): 36 s on 16 vCPUs (AMD EPYC).", "a run of the DFT code that needed more memory, 27 runs (154 to 198 atoms): 896 to 5,544 s each on 16 vCPUs (AMD EPYC, Intel Xeon).", "r²SCAN+rVV10 relaxation, with the learned potential PET-MAD choosing the steps, 16 runs (154 to 198 atoms): 703 to 11,085 s each on 32 vCPUs (AMD EPYC, Intel Xeon).", "anneals by molecular dynamics, and relaxations with a learned potential, and not DFT, 6 runs (187 to 198 atoms): 78 to 248 s each on one shared H100.", "r²SCAN+rVV10 single point, with a search for lower electronic states, 15 runs (154 to 198 atoms): 1,085 to 3,718 s each on 16 vCPUs (AMD EPYC, Intel Xeon).", "r²SCAN+rVV10 relaxation, with the learned potential PET-MAD choosing the steps, 3 runs (154 to 170 atoms): 1,131 to 3,380 s each on 16 vCPUs (AMD EPYC, Intel Xeon).", "r²SCAN+rVV10 search for a saddle in the DFT code, with the learned potential PET-MAD choosing the steps, 5 runs (187 to 198 atoms): 1,260 to 4,922 s each on 32 vCPUs (AMD EPYC, Intel Xeon).", "r²SCAN+rVV10 relaxation of a molecule in the DFT code, with the learned potential PET-MAD choosing the steps, 2 runs (3 to 17 atoms): 26 to 31 s each on 8 vCPUs (AMD EPYC, Intel Xeon).", "r²SCAN+rVV10 single point of a molecule in the DFT code, with a search for lower electronic states, 2 runs (3 to 17 atoms): 28 to 52 s each on 8 vCPUs (AMD EPYC, Intel Xeon).", "r²SCAN+rVV10 held relaxation, with the learned potential PET-MAD choosing the steps, 6 runs (198 atoms): 725 to 999 s each on 32 vCPUs (AMD EPYC, Intel Xeon).", "rev-vdW-DF2 single point, with a search for lower electronic states, 15 runs (154 to 198 atoms): 633 to 2,218 s each on 16 vCPUs (AMD EPYC, Intel Xeon).", "optB88-vdW single point, with a search for lower electronic states, 15 runs (154 to 198 atoms): 667 to 3,457 s each on 16 vCPUs (AMD EPYC, Intel Xeon).", "rev-vdW-DF2 single point of a molecule in the DFT code, with a search for lower electronic states (33 atoms): 32 s on 16 vCPUs (AMD EPYC).", "optB88-vdW single point of a molecule in the DFT code, with a search for lower electronic states (33 atoms): 22 s on 16 vCPUs (AMD EPYC).", "rev-vdW-DF2 single point of a molecule in the DFT code, with a search for lower electronic states, 2 runs (3 to 17 atoms): 24 to 33 s each on 8 vCPUs (AMD EPYC, Intel Xeon).", "optB88-vdW single point of a molecule in the DFT code, with a search for lower electronic states, 2 runs (3 to 17 atoms): 18 to 33 s each on 8 vCPUs (AMD EPYC, Intel Xeon)."]}